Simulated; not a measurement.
{"formula": "Sr5Cu2Zn", "space_group": "I4/mcm", "property": "relaxed structure and formation energy", "method": {"name": "r²SCAN", "program": "dft", "known_error": "On alloys and other crystals with few anions or none in our tests, it missed measured formation enthalpies by 0.05 eV per atom and volumes by 1.5% on average. Its competing phases and elements may have used any of our builds. Put on one zero, their energies agreed within 0.13 meV per atom in nine of ten, but about one magnetic run in fifty ended in another state."}, "notes": ["A learned potential took the relaxation's first steps, and DFT finished it. No distortion of lower symmetry was looked for, except any that an order of spins or orbitals brings, so the crystal may be unstable against one.", "The hull is built from a list of measured and predicted phases of these elements, in the same method. Most of those were relaxed by a learned potential and then loosely by DFT, which in a few left the potential's cell as it was.", "In our tests the cohesive energies of 22 transition metals missed by 0.4 eV per atom on average, and a compound carries its elements' errors in proportion.", "The states at the Fermi level are averaged over about 0.1 eV.", "A label such as Sr1 counts that element's sites, in the structure's order.", "The formation energy is relative to fcc Sr (ferromagnetic in r²SCAN, unlike the real metal; the moments lower that metal by about 8 meV per Sr atom), fcc Cu and hcp Zn.", "Our list of phases has no other structure of this formula, so none was compared."], "caution": "Some of these results are doubtful; see the notes after them.", "values": {"formation_energy_eV_per_atom": -0.049, "energy_above_hull_meV_per_atom": 39, "cohesive_energy_eV_per_atom": 2.33, "band_gap_eV": 0.0, "states_at_fermi_level_per_eV_per_atom": 0.58, "unenhanced_sommerfeld_coefficient_mJ_per_K2_per_mol_of_atoms": 1.38, "density_g_per_cm3": 3.85, "volume_Å3_per_atom": 33.96, "magnetic_order": "ferromagnetic", "kind_of_order_is_decided_in_this_method": false, "net_moment_μB_per_formula_unit": 0.24, "dimensions_of_bonding": 3, "is_polar": false, "nearest_neighbours_Å": {"Cu–Cu": 2.45, "Sr–Cu": 3.25, "Sr–Zn": 3.52}, "neighbours": {"Sr1": "4 Cu at 3.40 Å, 8 Sr at 3.80 Å and 2 Zn at 3.94 Å", "Sr2": "3 Cu (2 at 3.25 and 1 at 3.44 Å), 2 Zn at 3.52 Å and 4 Sr (2 at 3.80, 1 at 3.88 and 1 at 4.04 Å)", "Cu": "1 Cu at 2.45 Å and 8 Sr (4 at 3.25, 2 at 3.40 and 2 at 3.44 Å)", "Zn": "10 Sr (8 at 3.52 and 2 at 3.94 Å)"}, "energy_above_that_mixture_meV_per_atom": 39}, "structure": {"cell": {"a": 8.298, "c": 15.78}, "sites": [["Sr", "4c", 0, 0, 0], ["Sr", "16l", 0.1723, 0.6723, 0.1414], ["Cu", "8h", 0.3956, 0.8956, 0], ["Zn", "4a", 0, 0, 0.25]], "relaxed_in": "r²SCAN", "before_relaxation": {"source": "a guess, made by putting other elements into a known structure and scaling its cell", "space_group": "I4/mcm", "cell": {"a": 8.354, "c": 15.837}, "sites": [["Sr", "4c", 0, 0, 0], ["Sr", "16l", 0.1701, 0.6701, 0.1407], ["Cu", "8h", 0.3919, 0.8919, 0], ["Zn", "4a", 0, 0, 0.25]]}}, "notes_on_the_results": {"notes": ["The magnetic order is undecided, since a rougher run with opposed spins, which are slight within the atomic spheres, ended near or below parallel spins and wasn't followed up. DFT often gives a metal weak moments that the real one lacks, so this one's may not be real."]}, "run_times": {"relaxation_and_ground_state": ["The learned potential PET-MAD, first guess at the structure, which DFT may not use (16 atoms): 13 s on 4 vCPUs (AMD EPYC).", "r²SCAN single point, 6 runs (16 atoms): from 23 s (75 k-points, light settings) to 1.9 min (72 k-points, spin-polarised, light settings) on 4 vCPUs (Intel Xeon), summing to 6.3 min.", "r²SCAN single point, 11 runs: from 22 s (16 atoms, 200 k-points) to 5.5 min (32 atoms, 64 k-points, spin-polarised, light settings) on 16 vCPUs (Intel Xeon), summing to 17 min.", "r²SCAN relaxation (16 atoms, 75 k-points, spin-polarised, 5 steps): 70 s on 16 vCPUs (Intel Xeon).", "r²SCAN single point with band energies (16 atoms, 200 k-points, bands at 61 k-points, spin-polarised): 95 s on 16 vCPUs (Intel Xeon).", "Together these used 5.7 vCPU-hours."]}}